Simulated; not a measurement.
{"formula": "BaCdSbF", "space_group": "P4/nmm", "property": "electric field gradients and quadrupole couplings", "method": {"name": "r²SCAN+rVV10", "program": "dft", "known_error": "In our tests on 74 crystals, 83 quadrupole couplings of various elements lay typically 10% from the measured ones, and within 25% four times in five, though small ones can be far off."}, "notes": ["The gradients are for atoms at rest. Vzz is the tensor's principal value of largest size. A coupling is the size of eQVzz/h, for the isotope's tabulated quadrupole moment Q (Stone, IAEA, INDC(NDS)-0833, 2021).", "Spin–orbit coupling is left out, which can move the gradients at and beside Sb. In our tests it moved some heavy elements' by next to nothing, and Bi's in Bi₂Se₃ by over half.", "The remaining notes are on the crystal's structure and ground state.", "Without spin–orbit coupling, a narrow gap in r²SCAN+rVV10 of a compound of Sb, Te, Hg or Tl can be too wide as well as too narrow.", "With spin–orbit coupling a gap in r²SCAN+rVV10 is usually too narrow, so it needn't be nearer the real one than the gap without."], "structure": {"origin_choice": 2, "cell": {"a": 4.595, "c": 9.659}, "sites": [["Ba", "2c", 0.25, 0.25, 0.3601], ["Cd", "2a", 0.75, 0.25, 0], ["Sb", "2c", 0.25, 0.25, 0.8126], ["F", "2b", 0.75, 0.25, 0.5]], "relaxed_in": "r²SCAN+rVV10", "starting_structure": "a measured one from the Crystallography Open Database"}, "values": {"sites": {"Ba": {"Vzz_1e21_V_per_m2": 7.01, "asymmetry": 0.0, "isotope": "137Ba", "quadrupole_coupling_size_MHz": 40.0, "highest_NQR_line_MHz": 20.0}, "Cd": {"Vzz_1e21_V_per_m2": -2.71, "asymmetry": 0.0}, "Sb": {"Vzz_1e21_V_per_m2": 3.11, "asymmetry": 0.0, "Vzz_axis": "along c", "isotope": "121Sb", "quadrupole_coupling_size_MHz": 40.9, "highest_NQR_line_MHz": 12.3}, "F": {"Vzz_1e21_V_per_m2": -0.64, "asymmetry": 0.0}}}, "ground_state": {"method": "r²SCAN+rVV10", "program": "dft", "energy_above_hull_meV_per_atom": 0, "magnetic_order": "none"}, "notes_on_the_results": {"notes": ["By Löwdin's projections, Sb's p orbital along the axis of Vzz holds 1.45 electrons, and the two across it 1.45 each on average. These counts move charge from anions to cations, so they compare only between sites with like neighbours, and to about 0.03 electron. In our tests an imbalance of under 0.2 electron followed the gradient poorly."]}, "run_times": {"this_property": ["r²SCAN+rVV10 single point with electric field gradients (8 atoms, 192 k-points): 10 s on 4 vCPUs (AMD EPYC).", "r²SCAN+rVV10 single point (8 atoms, 192 k-points): 14 s on 4 vCPUs (AMD EPYC).", "Together these used 96 vCPU-seconds."]}}